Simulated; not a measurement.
{"formula": "Hf5AlSn2", "space_group": "I4/mcm", "property": "Bader charges", "method": {"name": "r²SCAN, with Bader's analysis of the density", "program": "our DFT code", "known_error": "In our tests on over 100 crystals, our DFT code's and VASP's mean charges of an element differed by 0.01 e in the median, and by about 0.3 e at most, in perchlorates, where our DFT code's match a calculation with all the electrons."}, "notes": ["Sites are numbered by element in the order of the structure's list, and are given only where an element's atoms differ by 0.05 e or more.", "A Bader charge is not an oxidation state: in a salt it's usually smaller, and in an alloy it also counts how the atoms share the space.", "Our own script averages the atoms' charges, and gives any maximum of the density on a bond between two like atoms of a non-metal or metalloid to those atoms.", "Electrons between the atoms, as in an electride, count as an atom's unless the density has a maximum there.", "The values leave out spin–orbit coupling."], "values": {"mean_charges_e": {"Hf": 0.91, "Al": -1.27, "Sn": -1.65}, "charges_of_unlike_sites_e": {"Hf1": 0.74, "Hf2": 0.96}, "mean_basin_volumes_Å3": {"Hf": 18.0, "Al": 21.0, "Sn": 28.4}}, "structure": {"cell": {"a": 11.034, "c": 5.516}, "sites": [["Hf", "4b", 0, 0.5, 0.25], ["Hf", "16k", 0.0759, 0.2158, 0], ["Al", "4a", 0, 0, 0.25], ["Sn", "8h", 0.1647, 0.6647, 0]], "relaxed_in": "r²SCAN", "starting_structure": "a calculated one from the Materials Cloud three-dimensional crystals database, as copied in the data set Massive Atomic Diversity"}, "ground_state": {"method": "r²SCAN", "program": "our DFT code", "energy_above_hull_meV_per_atom": 0, "magnetic_order": "none"}, "run_times": {"this_property": ["Our DFT code, r²SCAN single point with Bader charges (16 atoms, 320 k-points): 24 s on 16 vCPUs (AMD EPYC)."]}}